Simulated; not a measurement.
{"formula": "Y4AgZn3", "space_group": "P4/mmm", "property": "orbital make-up of the electronic states", "method": {"name": "r²SCAN, with Löwdin's projections of the states", "program": "our DFT code", "known_error": "In our tests on 61 crystals, our DFT code and VASP agreed within 0.05 eV on a centre and 1 point on a share nine times in ten, but another choice of orbitals often changes a share by 10 to 60% of itself, and typically moves a centre by 0.1 eV, or by 0.3 for an early metal's d and 0.7 for a metal's p."}, "notes": ["Our DFT code projects the states on free atoms' orbitals, made orthogonal by Löwdin's method, and our own script averages over energy, so counts and shares are approximate.", "A shell's centre is the mean energy of the middle 80% of its filled states, over all its element's atoms, and its marks are the means around their 10% and 90% points. Its count includes its share of the bonds, so a formally empty shell has one too.", "In our tests against measurement (in arXiv:1505.05245 and arXiv:2007.11150), r²SCAN put the d states of Zn and Cd 1.6 to 3.2 eV too high.", "Energies are from the Fermi level, and states are counted down to −12 eV, or −17 for Y 4d and Zn 3d. A shell may have gaps between its marks, so its centre is a mean and needn't be a level. Weight in a distant band can pull a mark far out, and the centre too.", "Densities of states are of both spins, and are converged to about 5%, except beside narrow peaks and in dips. Those at the Fermi level are averaged over about 0.1 eV, so beside a steep edge they take in its tail.", "The rest of the states lies in shells that aren't named, such as most elements' outer s, or in no orbital, as between the atoms. Most metals' empty p shells aren't projected on, so their neighbours' counts and shares take in part of that weight.", "The d shell of Y is wide enough to take in part of the neighbours' states, so its weight in the filled states and at the Fermi level can be too high."], "structure": {"cell": {"a": 3.574, "c": 14.354}, "sites": [["Y", "2g", 0, 0, 0.1295], ["Y", "2g", 0, 0, 0.3764], ["Ag", "1c", 0.5, 0.5, 0], ["Zn", "1d", 0.5, 0.5, 0.5], ["Zn", "2h", 0.5, 0.5, 0.2539]], "relaxed_in": "r²SCAN", "starting_structure": "a guess, made by putting other elements into a known structure and scaling its cell"}, "values": {"filled_shells": {"Y 4d": {"electrons_per_atom": 2.4, "centre_eV": -1.77, "lower_mark_eV": -4.8, "upper_mark_eV": -0.2}, "Ag 4d": {"electrons_per_atom": 9.7, "centre_eV": -5.27, "lower_mark_eV": -5.6, "upper_mark_eV": -4.8}, "Zn 3d": {"electrons_per_atom": 9.9, "centre_eV": -7.2, "lower_mark_eV": -7.3, "upper_mark_eV": -7.1}}, "states_at_the_fermi_level_per_eV_per_atom": 0.84, "mean_states_per_eV_per_atom_in_ranges_from_the_fermi_level": {"−1.5 to 0 eV": 0.65, "−0.3 to 0 eV": 0.71, "0 to 0.3 eV": 0.85, "0 to 1.5 eV": 0.71}, "shares_at_the_fermi_level_percent": {"Y 4d": 73, "Zn 3d": 1, "Ag 4d": 1, "the rest": 26}, "states_at_the_fermi_level_per_eV_per_atom_of_its_element": {"Y 4d": 1.22, "Ag 4d": 0.048, "Zn 3d": 0.021}}, "ground_state": {"method": "r²SCAN", "program": "our DFT code", "energy_above_hull_meV_per_atom": 0, "magnetic_order": "none"}, "notes_on_the_results": {"notes": ["Within 1.5 eV of the Fermi level the density of states, per eV and atom and averaged over about 0.1 eV, is highest (1.24) at the upper end of that range. Within 1.5 eV of the Fermi level it is lowest (0.22) at +0.95 eV."]}, "run_times": {"this_property": ["Our DFT code, r²SCAN single point with density of states (8 atoms, 300 k-points, 1,620-point k-mesh for the density of states): 23 s on 16 vCPUs (Intel Xeon)."]}}